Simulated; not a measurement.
{"formula": "PtSi4P4", "space_group": "P1", "property": "relaxed structure and formation energy", "method": {"name": "r²SCAN", "program": "dft", "known_error": "On compounds other than oxides and halides in our tests, it missed measured formation enthalpies by 0.06 eV per atom and volumes by 1.6% on average. Its competing phases and elements may have used any of our builds. Put on one zero, their energies agreed within 0.13 meV per atom in nine of ten, but about one magnetic run in fifty ended in another state."}, "notes": ["A learned potential took the relaxation's first steps, and DFT finished it. No distortion of lower symmetry was looked for, except any that an order of spins or orbitals brings, so the crystal may be unstable against one.", "The hull is built from a list of measured and predicted phases of these elements, in the same method. Most of those were relaxed by a learned potential and then loosely by DFT, which in a few left the potential's cell as it was.", "In our tests the cohesive energies of 22 transition metals missed by 0.4 eV per atom on average, and a compound carries its elements' errors in proportion.", "A label such as Si1 counts that element's sites, in the structure's order.", "The formation energy is relative to fcc Pt, diamond Si and black P (measured enthalpies usually start from red P or else from white P, which lies higher).", "Our list of phases has no other structure of this formula, so none was compared."], "caution": "Some of these results are doubtful; see the notes after them.", "values": {"formation_energy_eV_per_atom": -0.294, "energy_above_hull_meV_per_atom": 79, "cohesive_energy_eV_per_atom": 4.5, "band_gap_eV": 0.06, "gap_is_direct": false, "least_direct_gap_eV": 0.44, "density_g_per_cm3": 4.44, "volume_Å3_per_atom": 17.92, "magnetic_order": "none", "formation_energy_with_spin_orbit_eV_per_atom": -0.291, "band_gap_with_spin_orbit_eV": 0.0, "states_at_fermi_level_with_spin_orbit_per_eV_per_atom": 0.008, "dimensions_of_bonding": 3, "is_polar": true, "nearest_neighbours_Å": {"Si–P": 2.21, "Pt–Si": 2.35}, "neighbours": {"Pt": "3 Si (1 at 2.35, 1 at 2.36 and 1 at 2.43 Å) and 2 P at 2.42 and 2.43 Å", "Si1": "4 P at 2.22 to 2.29 Å [SiP₄ tetrahedron, angles 99 to 121°]", "Si2 and Si4": "3 P at 2.21 to 2.33 Å and 1 Pt at 2.35 to 2.36 Å [SiP₃, with angles of 92 to 109°]", "Si3": "3 P (1 at 2.29, 1 at 2.30 and 1 at 2.34 Å) and 1 Pt at 2.43 Å [SiP₃, with angles of 95, 103 and 108°]", "P1 and P3": "3 Si at 2.28 to 2.34 Å and 1 Pt at 2.42 to 2.43 Å", "P2": "3 Si (1 at 2.21, 1 at 2.22 and 1 at 2.27 Å)", "P4": "4 Si at 2.27 to 2.33 Å"}, "shortest_distances_of_other_pairs_Å": {"Si–Si": 3.26}, "lowest_mixture_of_other_formulas": [{"formula": "SiP", "space_group": "Cmc2_1", "share_of_atoms": 0.444, "formation_energy_eV_per_atom": -0.182, "structure_is_from": "the Materials Project"}, {"formula": "PtSi3P2", "space_group": "P1", "share_of_atoms": 0.444, "formation_energy_eV_per_atom": -0.458, "structure_is_from": "the Materials Project"}, {"formula": "PtP2", "space_group": "Pa-3", "share_of_atoms": 0.111, "formation_energy_eV_per_atom": -0.794, "structure_is_from": "the Materials Project"}], "energy_above_that_mixture_meV_per_atom": 79}, "structure": {"cell": {"a": 5.107, "b": 5.941, "c": 6.143, "alpha": 88.74, "beta": 72.29, "gamma": 66.12}, "sites": [["Pt", "1a", 0, 0, 0], ["Si", "1a", 0.2835, 0.3733, 0.386], ["Si", "1a", 0.4351, 0.6349, 0.8304], ["Si", "1a", 0.7073, 0.7799, 0.205], ["Si", "1a", 0.893, 0.0128, 0.6519], ["P", "1a", 0.2026, 0.0402, 0.3008], ["P", "1a", 0.4146, 0.2989, 0.7029], ["P", "1a", 0.6495, 0.4325, 0.0975], ["P", "1a", 0.8164, 0.687, 0.5401]], "relaxed_in": "r²SCAN", "before_relaxation": {"source": "a calculated one from the Alexandria database", "space_group": "P1", "cell": {"a": 5.13, "b": 5.973, "c": 6.165, "alpha": 88.79, "beta": 72.19, "gamma": 66.11}, "sites": [["Pt", "1a", 0, 0, 0], ["Si", "1a", 0.2817, 0.3698, 0.3876], ["Si", "1a", 0.4336, 0.6302, 0.8311], ["Si", "1a", 0.7076, 0.7775, 0.2036], ["Si", "1a", 0.8886, 0.0107, 0.6524], ["P", "1a", 0.2005, 0.0368, 0.3019], ["P", "1a", 0.4059, 0.2942, 0.7087], ["P", "1a", 0.647, 0.4304, 0.0993], ["P", "1a", 0.8139, 0.6838, 0.5405]]}}, "notes_on_the_results": {"notes": ["The values with spin–orbit coupling rest on a further run, with no atom moved. All the others leave it out. The states at the Fermi level that it has with the coupling are averaged over about 0.1 eV, and the mesh of k-points doesn't resolve so few.", "With a gap as narrow as this crystal's, r²SCAN can put the wrong valley lowest, as it does in Ge.", "Through its 4 P, Si1 shares corners with 9 Si (Si–P–Si 92 to 122°). Through their 3 P, Si2 to Si4 each share corners with 7 Si (Si–P–Si 91 to 122°). That count leaves out Pt.", "No moments survive from a start with parallel spins.", "The band gap is indirect, from a point near k = (0.34, 0.36, −0.37) to a point near k = (0.01, 0.49, 0.11). The least direct gap lies at a point near k = (0.12, 0.45, 0.23). Here k is in the reciprocal axes of the conventional cell.", "With spin–orbit coupling any gap is at most 0.03 eV.", "In r²SCAN, a gap as narrow as this crystal's is often half the real one, or less."]}, "run_times": {"relaxation_and_ground_state": ["The learned potential PET-MAD, first guess at the structure, which DFT may not use (9 atoms): 10 s on 4 vCPUs (AMD EPYC).", "r²SCAN single point, 4 runs (9 atoms): from 7 s (80 k-points, light settings) to 13 s (80 k-points, spin-polarised, light settings) on 4 vCPUs (AMD EPYC), summing to 40 s.", "r²SCAN single point, 2 runs (9 atoms): 9 s (270 k-points) and 11 s (288 k-points) on 16 vCPUs (AMD EPYC).", "r²SCAN relaxation (9 atoms, 120 k-points, 6 steps): 11 s on 16 vCPUs (AMD EPYC).", "r²SCAN single point with band energies, 3 runs (9 atoms, 144 k-points): from 8 s (bands at 112 k-points) to 14 s (bands at 436 k-points) on 16 vCPUs (AMD EPYC), summing to 31 s.", "r²SCAN single point with band energies (9 atoms, 144 k-points, bands at 15 k-points): 14 s on 4 vCPUs (AMD EPYC).", "r²SCAN+SOC single point with band energies (9 atoms, 80 k-points, bands at 16 k-points): 12 s on 16 vCPUs (AMD EPYC).", "r²SCAN+SOC single point with density of states (9 atoms, 120 k-points, 960-point k-mesh for the density of states): 95 s on 16 vCPUs (AMD EPYC).", "Together these used 49 vCPU-minutes."]}}